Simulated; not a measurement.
{"formula": "PdSn4", "space_group": "P4/nbm", "property": "Mössbauer parameters", "of": {"nucleus": "119Sn"}, "method": {"name": "r²SCAN", "program": "dft", "known_error": "In our tests its isomer shifts missed 27 measured ones by 0.12 mm/s on average, and its splittings were typically a quarter off, and too large for tin(II)."}, "notes": ["The parameters are for atoms at rest. Velocities are for the γ ray of 23.87 keV. The splitting has the sign of eQVzz, for the excited level's tabulated quadrupole moment Q of −132 mb (Stone, IAEA, INDC(NDS)-0833, 2021).", "The isomer shift is against CaSnO₃ or SnO₂, from the density at the nucleus by a straight line that is fitted to the measured shifts of 27 sites. How well it ranks similar crystals hasn't been tested.", "Spin–orbit coupling is left out, which can move the gradients at and beside Sn. In our tests it moved some heavy elements' by next to nothing, and Bi's in Bi₂Se₃ by over half.", "The remaining notes are on the crystal's structure and ground state.", "r²SCAN puts grey tin, the reference for Sn, about 0.1 eV per atom too far below white tin, the metal (against the real difference in Mehl et al., arXiv:2010.07168). So a metal's formation energy can be about 0.1 eV too high for each Sn atom, as our fit to measured intermetallics also finds, with a wide scatter. That changes its energy above the hull only where elemental Sn is a competing phase."], "structure": {"origin_choice": 2, "cell": {"a": 6.379, "c": 5.982}, "sites": [["Pd", "2a", 0.25, 0.25, 0], ["Sn", "8m", 0.0629, 0.9371, 0.2637]], "relaxed_in": "r²SCAN", "starting_structure": "a calculated one from the Alexandria database"}, "values": {"sites": {"Sn": {"isomer_shift_mm_per_s": 2.54, "quadrupole_splitting_mm_per_s": -0.67, "Vzz_1e21_V_per_m2": 7.72, "asymmetry": 0.57, "Vzz_axis": "at 74° to its shortest bond (to Pd)"}}}, "ground_state": {"method": "r²SCAN", "program": "dft", "energy_above_hull_meV_per_atom": 73, "magnetic_order": "none"}, "notes_on_the_results": {"notes": ["By Löwdin's projections, Sn's valence shell holds 1.59 s and 2.41 p electrons, of which the p orbital along the axis of Vzz holds 0.75 electrons, and the two across it 0.83 each on average. These counts move charge from anions to cations, so they compare only between sites with like neighbours, and to about 0.03 electron. In our tests an imbalance of under 0.2 electron followed the gradient poorly. In a few test crystals an s electron was worth about +3.6 mm/s of shift, and a p electron −0.4.", "The remaining notes are on the crystal's structure and ground state.", "Another structure of this formula, a measured one (COD 1536196) in space group Ccce, lies 17 meV per atom below the crystal."]}, "run_times": {"this_property": ["r²SCAN single point with electric field gradients, 2 runs (10 atoms): 13 s (1,620 k-points) and 17 s (768 k-points) on 16 vCPUs.", "r²SCAN single point (10 atoms, 360 k-points): 50 s on 4 vCPUs (Intel Xeon).", "Together these used 11 vCPU-minutes."]}}